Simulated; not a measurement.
{"formula": "Ba2BiPtO6", "space_group": "Fm-3m", "property": "relaxed structure and formation energy", "method": {"name": "r²SCAN", "program": "dft", "known_error": "On oxides and halides in our tests, it missed measured formation enthalpies by 0.07 eV per atom and volumes by 1% on average. Its competing phases and elements may have used any of our builds. Put on one zero, their energies agreed within 0.13 meV per atom in nine of ten, but about one magnetic run in fifty ended in another state."}, "notes": ["A learned potential took the relaxation's first steps, and DFT finished it. No distortion of lower symmetry was looked for, except any that an order of spins or orbitals brings, so the crystal may be unstable against one.", "The values with spin–orbit coupling rest on a further run, with no atom moved and the spins started along c. All the others leave it out. In our tests on four compounds of Pb, formation energies lay 0.12 eV per atom below measured enthalpies on average without the coupling, and 0.03 below with it.", "The hull is built from a list of measured and predicted phases of these elements, in the same method. Most of those were relaxed by a learned potential and then loosely by DFT, which in a few left the potential's cell as it was.", "In our tests the cohesive energies of 22 transition metals missed by 0.4 eV per atom on average, and a compound carries its elements' errors in proportion.", "Without spin–orbit coupling, which lowers free atoms of Tl, Pb, Bi and Po, the cohesive energy is too high.", "The states at the Fermi level are averaged over about 0.1 eV.", "The formation energy is relative to bcc Ba, rhombohedral Bi, fcc Pt and O₂ molecules.", "Our list of phases has no other structure of this formula, so none was compared.", "Without a U, r²SCAN can turn an insulating oxide or halide with moments into a metal.", "r²SCAN can give a metal moments that are too large, or that the real one lacks, and can choose the wrong order."], "caution": "Some of these results are doubtful; see the notes after them.", "values": {"formation_energy_eV_per_atom": -1.802, "energy_above_hull_meV_per_atom": 64, "cohesive_energy_eV_per_atom": 4.71, "band_gap_eV": 0.0, "states_at_fermi_level_per_eV_per_atom": 0.55, "unenhanced_sommerfeld_coefficient_mJ_per_K2_per_mol_of_atoms": 1.29, "density_g_per_cm3": 8.57, "volume_Å3_per_atom": 15.02, "magnetic_order": "ferromagnetic", "kind_of_order_is_decided_in_this_method": true, "net_moment_μB_per_formula_unit": 0.58, "formation_energy_with_spin_orbit_eV_per_atom": -1.77, "band_gap_with_spin_orbit_eV": 0.0, "states_at_fermi_level_with_spin_orbit_per_eV_per_atom": 0.71, "dimensions_of_bonding": 3, "is_polar": false, "nearest_neighbours_Å": {"Pt–O": 2.02, "Bi–O": 2.2, "Ba–O": 2.98}, "neighbours": {"Ba": "12 O at 2.98 Å [BaO₁₂ cuboctahedron]", "Bi": "6 O at 2.20 Å [BiO₆ octahedron]", "Pt": "6 O at 2.02 Å [PtO₆ octahedron]", "O": "1 Pt at 2.02 Å, 1 Bi at 2.20 Å (Pt–O–Bi 180°) and 4 Ba at 2.98 Å"}, "shortest_distances_of_other_pairs_Å": {"Ba–Bi": 3.65, "Ba–Pt": 3.65}, "lowest_mixture_of_other_formulas": [{"formula": "BaBiO3", "space_group": "C2/m", "share_of_atoms": 0.5, "formation_energy_eV_per_atom": -1.995, "structure_is_from": "the Materials Project"}, {"formula": "BaPtO3", "space_group": "P6_3cm", "share_of_atoms": 0.5, "formation_energy_eV_per_atom": -1.738, "structure_is_by_analogy": true}], "energy_above_that_mixture_meV_per_atom": 64}, "structure": {"cell": {"a": 8.438}, "sites": [["Ba", "8c", 0.25, 0.25, 0.25], ["Bi", "4a", 0, 0, 0], ["Pt", "4b", 0.5, 0.5, 0.5], ["O", "24e", 0.2611, 0, 0]], "relaxed_in": "r²SCAN", "before_relaxation": {"source": "a calculated one from the Open Quantum Materials Database", "space_group": "Fm-3m", "cell": {"a": 8.456}, "sites": [["Ba", "8c", 0.25, 0.25, 0.25], ["Bi", "4a", 0, 0, 0], ["Pt", "4b", 0.5, 0.5, 0.5], ["O", "24e", 0.2618, 0, 0]]}}, "notes_on_the_results": {"notes": ["Through its 12 O, Ba shares faces with 6 Ba, 4 Bi and 4 Pt, and corners with 12 Ba. Through its 6 O, Bi shares faces with 8 Ba, and corners with 6 Pt. Through its 6 O, Pt shares faces with 8 Ba, and corners with 6 Bi.", "Spin–orbit coupling's change in the states at the Fermi level is so large that it may come from a sharp peak in the density of states, and is then unreliable.", "Spin–orbit coupling takes its largest spin moment from 0.22 to 0.05 μB."]}, "run_times": {"relaxation_and_ground_state": ["The learned potential PET-MAD, first guess at the structure, which DFT may not use (10 atoms): 10 s on 4 vCPUs (AMD EPYC).", "r²SCAN single point, 14 runs: from 5 s (10 atoms, 5×5×5 k-mesh, light settings) to 24 s (20 atoms, 64 k-points, spin-polarised, light settings) on 4 vCPUs (AMD EPYC), summing to 2.8 min.", "r²SCAN relaxation (10 atoms, 7×7×7 k-mesh, 7 steps): 15 s on 4 vCPUs (AMD EPYC).", "r²SCAN single point with band energies (10 atoms, 9×9×9 k-mesh, bands at 68 k-points, spin-polarised): 12 s on 16 vCPUs (AMD EPYC).", "r²SCAN single point with density of states (10 atoms, 5×5×5 k-mesh, 10×10×10 k-mesh for the density of states, spin-polarised): 15 s on 4 vCPUs (AMD EPYC).", "r²SCAN+SOC single point with density of states, 2 runs (10 atoms, 5×5×5 k-mesh, 10×10×10 k-mesh for the density of states): 25 to 26 s each on 16 vCPUs (AMD EPYC).", "r²SCAN+SOC single point with density of states (10 atoms, 5×5×5 k-mesh, 10×10×10 k-mesh for the density of states): 1.9 min on 16 vCPUs (AMD EPYC).", "Together these used 61 vCPU-minutes."]}}